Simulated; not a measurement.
{"formula": "GaN", "space_group": "P6_3mc", "property": "point defect", "of": {"defect": "interstitial Ru"}, "method": {"name": "r²SCAN supercell at one k-point, searched from several starting structures in PBEsol, corrected for its size, and set against HSE06's band edges, with the energies of the states that are stable or nearly so from a larger supercell of 140 atoms", "program": "VASP 6.6.1, with our DFT code for the band edges and the permittivity, and pydefect 0.10.1 for the correction", "known_error": "Twenty-nine levels of Ti to Cu, nearly all in tetrahedral semiconductors, were 0.2 eV from measured ones on average, but both in gaps of over 3.5 eV were 0.8 too high; formation energies were 0.5 eV off for Schottky and Frenkel pairs, nearly all in halides, and a like calculation of neutral oxygen vacancies was 0.8 eV off; those tests had no larger supercell and no 4d or 5d guest."}, "notes": ["Charges from +4 to −2 were calculated, in a supercell of 72 atoms whose images lie 9.5 Å apart. There, at one mean-value k-point, away from Γ, VASP relaxed 25 defect structures with PBEsol, and then, with r²SCAN, the best at each charge that the defect held. A relaxation stops, often at its first step in the second functional, once it is predicted to gain under 4 meV more in the first or 8 meV in the second, and that gain is counted. One that runs out of steps may have up to 50 meV left. The size correction (after Kumagai and Oba) uses a static permittivity of 9.6 to 10.6 by axis.", "N₂ is taken as no richer than at 1000 K and 1 bar, and all else is at 0 K.", "The remaining notes are on the crystal's structure and ground state.", "The gap in r²SCAN is typically 20 to 30% too narrow, by our tests."], "caution": "Some of these results are doubtful; see the notes after them.", "values": {"host_band_gap_eV": 3.2, "stable_charges": [3, 2, 1, 0], "transition_levels": [{"charges": "+3/+2", "above_valence_band_eV": 0.15, "below_conduction_band_eV": 3.05}, {"charges": "+2/+1", "above_valence_band_eV": 2.4, "below_conduction_band_eV": 0.8, "kind": "electron localised at the defect"}, {"charges": "+1/0", "above_valence_band_eV": 2.59, "below_conduction_band_eV": 0.61}], "formation_energy_with_fermi_level_at_valence_band_top_eV": {"+4": 4.34, "+3": 4.17, "+2": 4.32, "+1": 6.73, "0": 9.32, "-1": 12.52}, "formation_energy_with_fermi_level_in_mid_gap_eV": 7.52, "growth_for_these_energies": {"favours_the_defect": "most", "chemical_potentials_from_elements_at_0_K_eV": {"Ru": -0.76}, "in_equilibrium_with": ["N₂ gas at 1000 K and 1 bar", "solid RuGa₂ from the Materials Project"]}, "unpaired_electrons": {"+3": 1, "+2": 0, "+1": 1, "0": null}, "capture_of_a_carrier": {"charge_before": 1, "captures": "hole", "zero_phonon_line_eV": 2.4, "relaxation_energy_eV": 0.81, "mean_phonon_energy_meV": 63, "huang_rhys_factor": 13.0, "classical_barrier_to_nonradiative_capture_eV": 0.77, "emission_peak_if_radiative_eV": 1.59, "emission_width_at_300_K_eV": 0.58}}, "structure": {"cell": {"a": 3.183, "c": 5.183}, "sites": [["Ga", "2b", "1/3", "2/3", 0], ["N", "2b", "1/3", "2/3", 0.3768]], "relaxed_in": "r²SCAN", "starting_structure": "a calculated one from the Materials Project"}, "ground_state": {"method": "r²SCAN", "program": "our DFT code", "energy_above_hull_meV_per_atom": 0, "magnetic_order": "none"}, "notes_on_the_results": {"notes": ["Aligned by the mean electrostatic potential, HSE06's valence-band top lies 0.56 eV below r²SCAN's, and its conduction-band bottom 0.30 eV above r²SCAN's, whose gap is 2.34 eV with the supercell's settings. Unless it is said below, a deep level stays put while those edges move, so its depth changes by that edge's shift.", "With r²SCAN, VASP also relaxed the states that are stable or nearly so in a larger supercell, of 140 atoms whose images lie 12.2 Å apart, and corrected them likewise. That changed their energies by −0.21 eV at +4, −0.23 eV at +3, −0.18 eV at +2, −0.06 eV at +1, −0.06 eV at +1 with the electron trapped, −0.07 eV at 0 and −0.25 eV at −1. The results include those changes, while the structures, the relaxation that follows a capture and any other state's energy are the first cell's. Counting from the valence-band top, the first cell alone gave (+3/+2) at 0.11 eV; (+2/+1) at 2.28 eV; (+1/0) unsettled at 2.60 eV. A still larger cell might move (+2/+1) and the formation energy by up to as much again, either way.", "At the level (+2/+1) the electron is localised on a single Ru (one with 6 N neighbours). Its energy is taken from the orbital that it fills, in the distorted cell with that orbital empty, since r²SCAN would spread it out, and moves with the conduction-band bottom from r²SCAN to HSE06. No negative state was found to be stable in the gap (though −1 misses by under 0.01 eV).", "At a charge of +2, it has 6 N at 2.20 to 2.27 Å and 3 Ga at 2.28 Å. At a charge of +3, with one unpaired electron and 66% of the atoms' spin on one Ru, it has 6 N at 2.11 to 2.28 Å and 3 Ga at 2.31 Å. At a charge of 0, it has 1 N at 1.83 Å. At a charge of +1 the defect has the localised electron. 64% of its orbital is on one Ru, with 17% in all on two N nearby. The Ru's 6 bonds to N, of 2.20 to 2.27 Å, change by between −0.01 and +0.25 Å.", "From its element at 0 K, whatever else that would form, it costs 0.76 eV less.", "At a charge of +1 the defect can capture a hole from the valence-band top, which frees 2.40 eV. The atoms then move, by 2.6 amu^½ Å in mass-weighted distance, and give 0.81 eV to phonons, so the emission peaks at 1.59 eV. Of that relaxation, 0.15 eV is the correction for the cell's size, mostly for the ions' polarisation beyond it. The motion and its forces are only those within the cell. By the forces that set off that motion, the phonons' mean energy is 63 meV, and so the Huang–Rhys factor is 13. That makes the band 0.53 eV wide at half its height in the cold, and 0.58 eV at 300 K. The two states' parabolas cross 0.77 eV up, which is the classical barrier to capture without light. Any error in HSE06's gap passes into these energies. Stiff modes rule the phonons' mean energy, so the Huang–Rhys factor is a lower bound. This isn't the light of a transition within Ru's own d or f shells, which wasn't calculated. In our tests in GaN, this method's emission peaks were 0.15 to 0.9 eV too low.", "Where Ru has a partly filled d or f shell, its levels are less sure, since r²SCAN misplaces such a shell. The spin isn't settled, since in the first supercell, with two unpaired electrons the charge of 0 lies only about 0.14 eV higher than with none. That near the valence-band top, and at so high a charge, (+3/+2) may not lie in the gap at all, given the error of the correction for the cell's size.", "With the Fermi level at the valence-band top, the formation energy is 16.90 eV at a charge of −2. By these runs that charge is never stable, and in a larger cell the defect may not keep it.", "At a charge of +4, where it isn't stable, the last carriers may be the band's own, which only so small a cell holds near the defect. The size correction reaches 4.1 eV in the first supercell, so the energy at a charge of +4 and +3 is less sure. The level (+3/+2) lies inside r²SCAN's own valence band, and would leave the gap if it moved with that edge to HSE06's. The charge +1 is stable by only 0.09 eV, which is within this method's error, so it may not be stable at all. Each charge's spin was chosen at a k-point that splits degenerate levels, and in PBEsol unless another came close there, so a higher one may be the true one. Only its likeliest places were calculated, so a lower one may have been missed. Only the nearest neighbours are listed, so longer bonds may be left out. HSE06 often makes so wide a gap too narrow, by a few tenths of an eV or, in the widest, by over 2 eV, so levels may lie further from one edge or both than is given, and one just inside the true gap may be missed. The edges' error also passes into the formation energies of charged states, and of those with a shallow or localised carrier.", "The functionals r²SCAN and HSE06 agree that this defect can turn positive (a donor level), but not on its charges: in r²SCAN it is stable at a charge of +3, +2, +1 and 0; in HSE06 at +3, +2 and 0. A level counts here however deep it is, and needn't dope the crystal. Further charges may be stable in HSE06. The one level that can be compared is (+3/+2): r²SCAN and HSE06 put it 5% and 1% of the way up their gaps, and differ by 4% of the gap. These results aren't independent: the hybrid starts from r²SCAN's structures and spins and tries no other charge, and r²SCAN takes HSE06's band edges. The defect wasn't calculated in DD-RSH-CAM.", "Across a series of dopants between the atoms in this crystal, r²SCAN, HSE06 and DD-RSH-CAM mostly agree on the trend of the levels that all three give as values. Among 7 dopants, 11 pairs of those levels have the same charges and lie at least 5% of the gap apart in some functional, and all three put 10 of these pairs in the same order. That leaves out any level that one of them doesn't settle, on which they may agree less. On whether a dopant can turn positive, negative, both or neither anywhere in the gap, they agree for 10 of the 10 whose stable charges all three give."]}, "run_times": {"this_property": ["Our DFT code, r²SCAN single point (4 atoms, 245 k-points): 5 s on 4 vCPUs (AMD EPYC).", "Our DFT code, HSE06 single point (4 atoms, 245 k-points): 9 s on 16 vCPUs (AMD EPYC).", "Our DFT code, r²SCAN single point with band energies (4 atoms, 486 k-points, bands at 4 k-points): 3 s on 4 vCPUs (AMD EPYC).", "Our DFT code, r²SCAN DFPT Γ-point phonons, permittivity and Born charges with their ground state (4 atoms, 486 k-points, further k-points of its own for the field's response): 17 s on 4 vCPUs (AMD EPYC).", "pydefect, finite-size charge corrections, 38 runs: 1 to 6 s each on 4 vCPUs (AMD EPYC), summing to 82 s.", "Its runs, timed or not, include those on the perfect crystal, and any on an element, but not those behind its hull of competing phases."]}}